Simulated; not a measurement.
{"material": "Ni3Sn2S2", "space_group": "R-3m (166)", "method": "Plane-wave PAW DFT in our DFT code, on a perfect, fully ordered crystal, which may really be disordered, or stable only at another pressure or temperature. The main method, r²SCAN, relaxed it at 0 K within its space group, and searched its primitive cell for a lower electronic or magnetic state. Its Fermi surface is in r²SCAN, PBEsol, LAK (the meta-GGA of Lebeda, Aschebrock and Kümmel), HSE06 and r²SCAN with spin–orbit coupling, all from that structure and any moments, with no further search. Spin–orbit coupling is left out unless it's named. The interpolated bands were cut into sheets at a row of energies, for a thermal mean at 295 K, and Chambers's formula was summed over the electrons' semiclassical orbits on them, without magnetic breakdown. Except in any section on phonons, the scattering isn't calculated. Every state is assumed to have either the same mean free path λ or the same relaxation time, whose size then cancels from the weak-field Hall coefficient.", "definitions": "The Hall tensor R is that of E = (R B) × J, and is negative for electrons. Its mean is a third of its trace. The Hall density is 1/|eR|, from that mean, and counts the carriers only for a single round pocket. ρλ is the resistivity times an equal path, and its mean is that of the mean conductivity. The Hall mobility is the size of the mean R over the mean resistivity, so in an anisotropic metal it mixes directions. It's left out where the anisotropy is extreme, or puts it above the mobility for every choice of axes. The ballistic conductance is per area of the named plane. x lies along a, y in the plane of a and b, and z at right angles to both.", "tests": "Our tests, as shares of a Hall tensor's largest component (or of 0.5e-10 m³/C, if that is more), for assumed scattering: in the main method, finer meshes and sheets moved about 4,000 metals' tensors at 0 K by a median 0.3%, about one in 100 by over 10%, and the worst by 56%. Our own sum over the triangles stands in for the orbits where the usual sheets failed, where ρλ differs over tenfold between directions, or where the tensors at 0 and 295 K lie very far apart. In PBEsol, VASP with BoltzTraP2 repeated 131 cells of up to 8 atoms within a median 2.5% for equal paths and 5% for equal times, though a tenth were over about 20% off, and the worst 73%. The finer settings moved the mean transverse magnetoresistance at 100 T nm by a median 0.3% of itself and up to 20%, where it's over 0.001%. HSE06's k-mesh is twice as coarse as the others', and neither it nor the phonons' meshes were tested.", "lab_check": "Our Hall coefficients missed their lab check, which was fixed beforehand for equal paths. In 15 nonmagnetic compounds at room temperature, two of them silicides and none an aluminide, the main method's differed from the measured ones by a median 59%, with one sign wrong, and 5 of 14 elements' signs were wrong too. For equal times the compounds' differed by 57%, with no sign wrong. With the phonons' own scattering they differed by 39%, with no sign wrong, in the 14 that gave a value. Most of the measurements are of films or were read off figures, and three doubtful ones were left out. Other studies of three of our worst misses, which we looked for only afterwards, differ from those used by up to tenfold and lie nearer to ours, so these figures may overstate our errors up to twofold.", "series": ["Crystals in R-3m with 3 Ni, 2 S and 1+1 X in the primitive cell: Hall coefficients"], "doubts": ["Some of these results are doubtful; see the notes after them."], "with_the_phonons'_scattering": "Its phonons weren't calculated, so its stability is unchecked too.", "Hall_coefficient_at_295_K_for_assumed_scattering_1e-10_m3_C": {"r²SCAN": {"equal_mean_free_paths": {"field along a": -1.75, "field along c": -3.76, "mean": -2.42}, "equal_relaxation_times": {"field along a": -9.31, "field along c": -13.0, "mean": -10.5}}, "PBEsol": {"equal_mean_free_paths": {"field along a": -2.43, "field along c": -5.11, "mean": -3.33}, "equal_relaxation_times": {"field along a": -13.2, "field along c": -17.9, "mean": -14.8}}, "LAK": {"equal_mean_free_paths": {"field along a": -1.27, "field along c": -3.56, "mean": -2.03}, "equal_relaxation_times": {"field along a": -6.84, "field along c": -10.4, "mean": -8.03}}, "HSE06": {"equal_mean_free_paths": {"field along a": -1.7, "field along c": -2.47, "mean": -1.96}, "equal_relaxation_times": {"field along a": -4.56, "field along c": -6.62, "mean": -5.25}}, "r²SCAN with spin–orbit coupling": {"equal_mean_free_paths": {"field along a": -1.21, "field along c": -3.44, "mean": -1.96}, "equal_relaxation_times": {"field along a": -7.3, "field along c": -11.7, "mean": -8.76}}}, "its_mean_for_equal_paths": {"sign": "All 5 methods with a value have it negative, though they share that assumption.", "range_across_methods_1e-10_m3_C": 1.37, "as_percent_of_their_mean_size": 59.0}, "from_that_mean": {"r²SCAN": {"sign": "as of electrons", "Hall_density_1e22_per_cm3": 2.58, "Hall_density_per_atom": 0.42, "Hall_mobility_for_each_nm_of_path_cm2_V_s": 1.24}, "PBEsol": {"sign": "as of electrons", "Hall_density_1e22_per_cm3": 1.88, "Hall_density_per_atom": 0.306, "Hall_mobility_for_each_nm_of_path_cm2_V_s": 1.59}, "LAK": {"sign": "as of electrons", "Hall_density_1e22_per_cm3": 3.07, "Hall_density_per_atom": 0.5, "Hall_mobility_for_each_nm_of_path_cm2_V_s": 1.09}, "HSE06": {"sign": "as of electrons", "Hall_density_1e22_per_cm3": 3.19, "Hall_density_per_atom": 0.52, "Hall_mobility_for_each_nm_of_path_cm2_V_s": 1.19}, "r²SCAN with spin–orbit coupling": {"sign": "as of electrons", "Hall_density_1e22_per_cm3": 3.19, "Hall_density_per_atom": 0.52, "Hall_mobility_for_each_nm_of_path_cm2_V_s": 0.987}}, "by_band_in_r²SCAN_for_equal_paths": {"about": "The bands near the Fermi level, upwards in energy, but for those with next to no part. Two that a screw axis sticks together on a face of the zone count as one.", "bands": [{"percent_of_the_conductivity": 45.9, "part_of_the_mean_Hall_coefficient_1e-10_m3_C": 5.63}, {"percent_of_the_conductivity": 46.5, "part_of_the_mean_Hall_coefficient_1e-10_m3_C": -6.95}, {"percent_of_the_conductivity": 7.6, "part_of_the_mean_Hall_coefficient_1e-10_m3_C": -1.1}]}, "magnetoresistance": {"about": "The rise of the resistivity in a field, in % and to no finer than 0.001, for equal paths. It depends only on the field times the path. A mean is over fields and currents along x, y and z. These values have no lab check.", "transverse_mean": {"r²SCAN": {"100 T nm": 2.0, "1000 T nm": 50.0}, "PBEsol": {"100 T nm": 2.5, "1000 T nm": 59.0}, "LAK": {"100 T nm": 1.5, "1000 T nm": 44.0}, "HSE06": {"100 T nm": 1.4, "1000 T nm": 47.0}, "r²SCAN with spin–orbit coupling": {"100 T nm": 1.8, "1000 T nm": 48.0}}, "longitudinal_mean": {"r²SCAN": {"100 T nm": 1.6, "1000 T nm": 25.0}, "PBEsol": {"100 T nm": 1.9, "1000 T nm": 27.0}, "LAK": {"100 T nm": 1.3, "1000 T nm": 23.0}, "HSE06": {"100 T nm": 1.1, "1000 T nm": 26.0}, "r²SCAN with spin–orbit coupling": {"100 T nm": 1.4, "1000 T nm": 23.0}}, "in_r²SCAN_at_100_T_nm": {"field along x": {"current along x": 0.97, "current along y": 1.5, "current along z": 1.9}, "field along y": {"current along x": 1.4, "current along y": 0.99, "current along z": 1.9}, "field along z": {"current along x": 2.6, "current along y": 2.6, "current along z": 2.8}}}, "Fermi_surface": {"r²SCAN": {"rho_lambda_1e-16_ohm_m2": {"along a": 16.4, "along c": 31.8, "mean": 19.5}, "mean_speed_1e5_m_s": 4.54, "ballistic_conductance_1e15_S_m2": {"(0001)": 0.302, "(10-10)": 0.433, "(11-20)": 0.429, "(10-11)": 0.417}}, "PBEsol": {"rho_lambda_1e-16_ohm_m2": {"along a": 17.7, "along c": 32.5, "mean": 20.9}, "mean_speed_1e5_m_s": 3.76, "ballistic_conductance_1e15_S_m2": {"(0001)": 0.29, "(10-10)": 0.401, "(11-20)": 0.397, "(10-11)": 0.384}}, "LAK": {"rho_lambda_1e-16_ohm_m2": {"along a": 15.7, "along c": 30.6, "mean": 18.7}, "mean_speed_1e5_m_s": 4.96, "ballistic_conductance_1e15_S_m2": {"(0001)": 0.315, "(10-10)": 0.452, "(11-20)": 0.449, "(10-11)": 0.436}}, "HSE06": {"rho_lambda_1e-16_ohm_m2": {"along a": 13.9, "along c": 26.5, "mean": 16.5}, "mean_speed_1e5_m_s": 7.54, "ballistic_conductance_1e15_S_m2": {"(0001)": 0.367, "(10-10)": 0.512, "(11-20)": 0.509, "(10-11)": 0.494}}, "r²SCAN with spin–orbit coupling": {"rho_lambda_1e-16_ohm_m2": {"along a": 16.6, "along c": 32.5, "mean": 19.8}, "mean_speed_1e5_m_s": 4.45, "ballistic_conductance_1e15_S_m2": {"(0001)": 0.296, "(10-10)": 0.427, "(11-20)": 0.423, "(10-11)": 0.411}}}, "at_0_K": {"Hall_coefficient_1e-10_m3_C": {"r²SCAN": {"equal_mean_free_paths": {"field along a": -2.53, "field along c": -4.19, "mean": -3.08}, "equal_relaxation_times": {"field along a": -10.5, "field along c": -13.5, "mean": -11.5}}}, "largest_change_of_a_component_with_finer_meshes_and_sheets_in_r²SCAN": {"equal_mean_free_paths": {"1e-10_m3_C": 0.015, "percent_of_the_largest_component": 0.4}, "equal_relaxation_times": {"1e-10_m3_C": 0.044, "percent_of_the_largest_component": 0.3}}}, "copper_calculated_likewise": {"Hall_coefficient_at_295_K_1e-10_m3_C": {"with_the_phonons'_scattering": {"r²SCAN": -0.399, "PBEsol": -0.389, "RPBE": -0.477}, "equal_mean_free_paths": {"r²SCAN": -0.357, "PBEsol": -0.358, "LAK": -0.35, "HSE06": -0.375}, "equal_relaxation_times": {"r²SCAN": -0.452, "PBEsol": -0.453, "LAK": -0.444, "HSE06": -0.472}}, "transverse_magnetoresistance_at_100_T_nm_percent": {"r²SCAN": 0.027, "PBEsol": 0.027, "LAK": 0.027, "HSE06": 0.028}}, "structure_in_r²SCAN": {"conventional_cell": {"lengths_A": [5.503, 5.503, 13.0491], "angles_deg": [90.0, 90.0, 120.0]}, "primitive_vectors_A": [[2.7515, 1.5886, 4.3497], [-2.7515, 1.5886, 4.3497], [0.0, -3.1772, 4.3497]], "fractional_sites": [["Ni", 0.0, 0.0, 0.5], ["Ni", 0.5, 0.0, 0.0], ["Ni", 0.0, 0.5, 0.0], ["Sn", 0.0, 0.0, 0.0], ["Sn", 0.5, 0.5, 0.5], ["S", 0.2795, 0.2795, 0.2795], ["S", 0.7205, 0.7205, 0.7205]]}, "notes_on_the_results": {"doubts": ["In HSE06 the program warned of a possible lower state, with a gap or unpaired spins, though true metals can get that warning too. None was searched for.", "In r²SCAN its bands' parts of the mean Hall coefficient for equal paths nearly cancel, so unequal scattering could change even its sign."]}, "run_times": ["r²SCAN relaxation of the crystal, with a search for lower electronic states, in our DFT code (7 atoms): 164 s on 32 vCPUs (Intel Xeon).", "r²SCAN Fermi sheets at 295 K, with their orbits in a magnetic field, in our DFT code (7 atoms): 163 s on 16 vCPUs (Intel Xeon).", "r²SCAN Fermi sheets at 0 K, with their orbits in a magnetic field, in our DFT code, 2 runs (7 atoms): 26 to 41 s each on 16 vCPUs (AMD EPYC, Intel Xeon).", "PBEsol Fermi sheets at 295 K, with their orbits in a magnetic field, in our DFT code (7 atoms): 100 s on 16 vCPUs (AMD EPYC).", "LAK Fermi sheets at 295 K, with their orbits in a magnetic field, in our DFT code (7 atoms): 132 s on 16 vCPUs (Intel Xeon).", "HSE06 Fermi sheets at 295 K, with their orbits in a magnetic field, in our DFT code (7 atoms): 193 s on 16 vCPUs (Intel Xeon).", "r²SCAN with spin–orbit coupling Fermi sheets at 295 K, with their orbits in a magnetic field, in our DFT code (7 atoms): 304 s on 16 vCPUs (Intel Xeon)."]}